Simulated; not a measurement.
{"formula": "NaCaMoF6", "space_group": "P-31c", "property": "band gap", "method": {"name": "HSE06, without phonons or spin–orbit coupling", "program": "dft", "known_error": "In our one test on a magnet of a 4d or 5d metal HSE06's gap was about 2 eV wider than the measured one, and in 44 magnetic insulators of 3d metals it missed by 0.7 eV on average."}, "notes": ["Excitations within a partly filled d shell can absorb light far below this gap.", "An atomic sphere holds only a third to three quarters of a 4d or 5d ion's spin.", "The remaining notes are on the crystal's structure and ground state.", "The gap in r²SCAN+U may be too narrow, but a U on Mo or W can also open a gap in a crystal that is really a metal.", "r²SCAN+U can choose the wrong magnetic order, or give one to a crystal that really has none."], "caution": "The crystal's structure or ground state is in some doubt; see the notes after the results.", "structure": {"cell": {"a": 5.796, "c": 8.968}, "sites": [["Na", "2b", 0, 0, 0], ["Ca", "2c", "1/3", "2/3", 0.25], ["Mo", "2d", "2/3", "1/3", 0.25], ["F", "12i", 0.0248, 0.361, 0.632]], "relaxed_in": "r²SCAN+U (U = 2.7 eV on Mo)", "starting_structure": "a calculated one from the Alexandria database"}, "values": {"band_gap_eV": 4.57, "gap_type": "direct", "valence_top_at": "Γ", "conduction_bottom_at": "Γ", "least_direct_gap_eV": 4.57, "sizes_of_the_largest_moments_within_atomic_spheres_μB": {"Mo": 1.75}}, "ground_state": {"method": "r²SCAN+U", "program": "dft", "energy_above_hull_meV_per_atom": 49, "band_gap_eV": 4.8, "magnetic_order": "antiferromagnetic", "kind_of_order_is_decided_in_this_method": false}, "notes_on_the_results": {"notes": ["The remaining notes are on the crystal's structure and ground state.", "The magnetic order is undecided, since the lowest states are too close to rank with confidence.", "The gap depends on the order: in r²SCAN+U and on the same k-points, another state, with a net moment of 3.0 μB per formula unit, has a gap that is 0.07 eV narrower."]}, "run_times": {"this_property": ["HSE06 single point, 2 runs (18 atoms, 24 k-points, spin-polarised): 46 to 71 s each on 16 vCPUs (Intel Xeon).", "PBEsol+U single point (18 atoms, 12 k-points, spin-polarised): 11 s on 4 vCPUs (Intel Xeon).", "Together these used 32 vCPU-minutes."]}}